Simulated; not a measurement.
{"formula": "RbTmGeTe3", "space_group": "P2_1/m", "property": "relaxed structure and formation energy", "method": {"name": "r²SCAN+rVV10", "program": "our DFT code"}, "notes": ["A learned potential took the relaxation's first steps, and DFT finished it. No distortion of lower symmetry was looked for, except any that an order of spins or orbitals brings, so the crystal may be unstable against one.", "The hull is built from a list of measured and predicted phases of these elements, in the same method. Most of those were relaxed by a learned potential and then loosely by DFT, which in a few left the potential's cell as it was.", "A label such as Te1 counts that element's sites, in the structure's order.", "Our list of phases has no other structure of this formula, so none was compared.", "Tm is calculated as trivalent, with its 4f electrons held in the core, so their moment and levels are left out. Its PAW file is pslibrary's, regenerated with an added f projector that was set by agreement with VASP.", "Holding 4f in the core leaves false steps in formation energy from one lanthanide to the next. The energy above the hull mostly cancels these steps. A frozen 4f shell overstates the lanthanides' contraction. In our r²SCAN tests against measured cells, insulators' volumes were typically 2% too large with Pr or Nd and 1 to 2% too small with Dy to Tm, against 0.5% too large with Y, La or Lu. Tm's empty 4f level may really lie below the conduction band, and narrow the gap.", "Without spin–orbit coupling, a narrow gap in r²SCAN+rVV10 of a compound of Sb, Te, Hg or Tl can be too wide as well as too narrow."], "values": {"formation_energy_eV_per_atom": -1.085, "energy_above_hull_meV_per_atom": 17, "band_gap_eV": 0.9, "gap_is_direct": false, "least_direct_gap_eV": 0.96, "density_g_per_cm3": 5.52, "volume_Å3_per_atom": 35.57, "magnetic_order_without_4f_moments": "none", "dimensions_of_bonding": 3, "is_polar": false, "nearest_neighbours_Å": {"Ge–Te": 2.66, "Tm–Te": 3.0, "Rb–Te": 3.61}, "neighbours": {"Rb": "7 Te at 3.61 to 3.81 Å and 1 Ge at 3.66 Å", "Tm": "6 Te (3 at 3.00, 2 at 3.05 and 1 at 3.07 Å) [TmTe₆ octahedron]", "Ge": "3 Te (1 at 2.66 and 2 at 2.84 Å) and 2 Ge at 2.96 Å [GeTe₃, with angles of 97 and 100°]", "Te1": "1 Ge at 2.66 Å, 2 Tm at 3.05 Å and 2 Rb at 3.68 Å", "Te2": "3 Tm at 3.00 Å and 2 Rb at 3.61 Å", "Te3": "2 Ge at 2.84 Å, 1 Tm at 3.07 Å and 3 Rb (2 at 3.80 and 1 at 3.81 Å)"}, "shortest_distances_of_other_pairs_Å": {"Tm–Ge": 3.96}, "lowest_mixture_of_other_formulas": [{"formula": "RbTmTe2", "space_group": "P6_3/mmc", "share_of_atoms": 0.667, "formation_energy_eV_per_atom": -1.619, "structure_is_by_analogy": true}, {"formula": "GeTe", "space_group": "R-3m", "share_of_atoms": 0.333, "formation_energy_eV_per_atom": -0.069, "structure_is_from": "Alexandria"}], "energy_above_that_mixture_meV_per_atom": 17}, "structure": {"cell": {"a": 9.243, "b": 4.24, "c": 11.688, "beta": 111.29}, "sites": [["Rb", "2e", 0.2291, 0.25, 0.2805], ["Tm", "2e", 0.6305, 0.25, 0.1587], ["Ge", "2e", 0.1181, 0.25, 0.5506], ["Te", "2e", 0.1159, 0.25, 0.7779], ["Te", "2e", 0.6159, 0.25, 0.8979], ["Te", "2e", 0.6702, 0.25, 0.4308]], "relaxed_in": "r²SCAN+rVV10", "before_relaxation": {"source": "a calculated one from the Alexandria database", "space_group": "P2_1/m", "cell": {"a": 9.487, "b": 4.29, "c": 11.913, "beta": 111.57}, "sites": [["Rb", "2e", 0.2312, 0.25, 0.2784], ["Tm", "2e", 0.6331, 0.25, 0.1576], ["Ge", "2e", 0.1175, 0.25, 0.5537], ["Te", "2e", 0.117, 0.25, 0.7803], ["Te", "2e", 0.6087, 0.25, 0.8965], ["Te", "2e", 0.675, 0.25, 0.4274]]}}, "notes_on_the_results": {"notes": ["Through its 6 Te, Tm shares edges with 4 Tm and 2 Ge. Through its 3 Te, Ge shares edges with 2 Tm, and corners with 2 Ge (Ge–Te–Ge 97°). That count leaves out Rb.", "The formation energy is relative to bcc Rb, hcp Tm (taken without spin, though weak 5d moments would lower that metal by about 25 meV per atom in r²SCAN with 4f frozen), diamond Ge and trigonal Te.", "No moments survive from a start with parallel spins.", "The band gap is indirect, from a point near k = (0.46, 0.09, −0.4) to the zone-boundary point k = (0, 0, 0.5). The least direct gap lies at a point near k = (0.08, 0, 0.3). The calculation leaves out spin–orbit coupling, which may narrow its gap. In our tests on 257 tellurides, it took 0.2 eV off the gap in the median, and up to 0.6. Here k is in the reciprocal axes of the conventional cell.", "A further run with spin–orbit coupling gave no result, since in it the electrons did not reach self-consistency."], "on_the_method": {"known_error": "On compounds with a large volume per atom in our tests, it missed measured formation enthalpies by 0.06 eV per atom and volumes by 1.7% on average. Its competing phases and elements may have used any of our builds. Put on one zero, their energies agreed within 0.13 meV per atom in nine of ten, but about one magnetic run in fifty ended in another state."}}, "run_times": {"relaxation_and_ground_state": ["The learned potential PET-OMat, first guess at the structure, which DFT may not use (12 atoms): 10 s on 4 vCPUs (AMD EPYC).", "Our DFT code, r²SCAN+rVV10 single point (12 atoms, 30 k-points, spin-polarised): 31 s on 4 vCPUs (Intel Xeon).", "Our DFT code, r²SCAN+rVV10 single point (12 atoms, 128 k-points): 17 s on 16 vCPUs (AMD EPYC).", "Our DFT code, r²SCAN+rVV10 relaxation, 2 runs (12 atoms): 15 s (120 k-points, 2 steps) and 24 s (48 k-points, 7 steps) on 16 vCPUs.", "Our DFT code, r²SCAN+rVV10 single point with band energies, 3 runs (12 atoms, 60 k-points): from 12 s (bands at 36 k-points) to 31 s (bands at 118 k-points) on 16 vCPUs (Intel Xeon), summing to 73 s."]}}